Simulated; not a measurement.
{"formula": "La5YN4", "space_group": "C2/m", "property": "plasma frequency and Fermi velocity", "method": {"name": "r²SCAN", "program": "The DFT code and BoltzTraP2 26.3.1", "known_error": "In our tests on 28 metals, its plasma frequencies missed the measured ones by 13% in the median and were mostly too high, most of all in the magnets Fe and FeSn, at 1.7 and 2.6 times the measured."}, "notes": ["BoltzTraP2 interpolated the bands from 2018 irreducible k-points. The sums over the Fermi surface are at 300 K, without spin–orbit coupling. The plasma frequency is Drude's, unscreened. All electrons are taken to have one mean free path λ, which isn't calculated. Correlations that make electrons heavier are left out.", "These are the figures of the magnetic order that is given, and can change much with that order."], "caution": "The crystal's structure or ground state is in some doubt; see the notes after the results.", "values": {"plasma_frequency_eV": 2.2, "rms_fermi_velocity_1e5_m_per_s": 3.06, "resistivity_times_mean_free_path_1e-16_ohm_m2": 33.7, "lowest_plasma_frequency_eV": 1.9, "highest_plasma_frequency_eV": 2.59, "resistivity_times_mean_free_path_along_best_axis_1e-16_ohm_m2": 25.0, "resistivity_times_mean_free_path_along_worst_axis_1e-16_ohm_m2": 43.6, "spin_polarisation_of_current_percent": 7}, "structure": {"cell": {"a": 16.111, "b": 3.639, "c": 7.586, "beta": 102.3}, "sites": [["La", "2a", 0, 0, 0], ["La", "4i", 0.338, 0, 0.6533], ["La", "4i", 0.3457, 0, 0.2001], ["Y", "2c", 0, 0, 0.5], ["N", "4i", 0.1573, 0, 0.5747], ["N", "4i", 0.5001, 0, 0.2692]], "relaxed_in": "r²SCAN", "starting_structure": "a calculated one from the Alexandria database"}, "ground_state": {"method": "r²SCAN", "program": "dft", "energy_above_hull_meV_per_atom": 65, "magnetic_order": "ferromagnetic", "kind_of_order_is_decided_in_this_method": false}, "notes_on_the_results": {"notes": ["The plasma frequency is 2.59 eV along b, 2.05 at 3° from the normal to the bc plane and 1.90 at 3° from c, with a root mean square of 2.20.", "The resistivity times λ is 25.0 × 10⁻¹⁶ Ω m² along b, 38.4 at 2° from the normal to the bc plane and 43.6 at 2° from c, with a harmonic mean of 33.7.", "The mean plasma frequency is 1.61 eV for the majority spin and 1.50 eV for the minority spin, which add in squares. In these sums the two spins have 0.25 and 0.18 states per eV and atom, with root-mean-square velocities of 2.96 and 3.19 × 10⁵ m/s. With one relaxation time, the current's spin polarisation is 7%, in favour of the majority spin.", "The remaining notes are on the crystal's structure and ground state.", "The magnetic order is undecided, since no order with opposed spins was tried. DFT often gives a metal weak moments that the real one lacks, so this one's may not be real."]}, "run_times": {"this_property": ["r²SCAN single point with band energies, 8 runs (10 atoms, 450 k-points, spin-polarised): from 56 s (bands at 112 k-points) to 93 s (bands at 1,009 k-points) on 16 vCPUs (AMD EPYC), summing to 9.7 min.", "BoltzTraP2, band interpolation and Boltzmann transport, 4 runs (10 atoms): from 3 s (9 bands, 112 irreducible k-points) to 22 s (10 bands, 2,018 irreducible k-points) on 4 vCPUs (AMD EPYC), summing to 34 s.", "Together these used 2.6 vCPU-hours."]}}